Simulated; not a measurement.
{"formula": "Na3SeF", "space_group": "Pm-3m", "property": "relaxed structure and formation energy", "method": {"name": "r²SCAN", "program": "dft", "known_error": "On compounds other than oxides and halides in our tests, it missed measured formation enthalpies by 0.06 eV per atom and volumes by 1.6% on average. Its competing phases and elements may have used any of our builds. Put on one zero, their energies agreed within 0.13 meV per atom in nine of ten, but about one magnetic run in fifty ended in another state."}, "notes": ["A learned potential took the relaxation's first steps, and DFT finished it. No distortion of lower symmetry was looked for, except any that an order of spins or orbitals brings, so the crystal may be unstable against one.", "The hull is built from a list of measured and predicted phases of these elements, in the same method. Most of those were relaxed by a learned potential and then loosely by DFT, which in a few left the potential's cell as it was.", "The formation energy is relative to bcc Na, trigonal Se and F₂ molecules.", "Our list of phases has no other structure of this formula, so none was compared.", "The gap in r²SCAN is typically 20 to 30% too narrow, by our tests."], "values": {"formation_energy_eV_per_atom": -1.923, "energy_above_hull_meV_per_atom": 17, "cohesive_energy_eV_per_atom": 3.25, "band_gap_eV": 2.96, "gap_is_direct": false, "least_direct_gap_eV": 3.13, "density_g_per_cm3": 3.09, "volume_Å3_per_atom": 17.96, "magnetic_order": "none", "dimensions_of_bonding": 3, "is_polar": false, "nearest_neighbours_Å": {"Na–F": 2.24, "Na–Se": 3.17}, "neighbours": {"Na": "2 F at 2.24 Å (180° apart), 8 Na at 3.17 Å and 4 Se at 3.17 Å [NaF₂Se₄ octahedron]", "Se": "12 Na at 3.17 Å", "F": "6 Na at 2.24 Å"}, "lowest_mixture_of_other_formulas": [{"formula": "Na2Se", "space_group": "Fm-3m", "share_of_atoms": 0.6, "formation_energy_eV_per_atom": -1.266, "structure_is_from": "the Materials Project"}, {"formula": "NaF", "space_group": "Fm-3m", "share_of_atoms": 0.4, "formation_energy_eV_per_atom": -2.951, "structure_is_from": "the Materials Project"}], "energy_above_that_mixture_meV_per_atom": 17}, "structure": {"cell": {"a": 4.478}, "sites": [["Na", "3c", 0, 0.5, 0.5], ["Se", "1a", 0, 0, 0], ["F", "1b", 0.5, 0.5, 0.5]], "relaxed_in": "r²SCAN", "before_relaxation": {"source": "a calculated one from the Alexandria database", "space_group": "Pm-3m", "cell": {"a": 4.548}, "sites": [["Na", "3c", 0, 0.5, 0.5], ["Se", "1a", 0, 0, 0], ["F", "1b", 0.5, 0.5, 0.5]]}}, "notes_on_the_results": {"notes": ["Through its 4 Se and 2 F, Na shares faces with 8 Na, edges with 4 Na, and corners with 22 Na (Na–F/Se–Na 120 to 180°).", "The relaxed crystal is itself among the listed phases, one from Alexandria.", "No moments survive from a start with parallel spins.", "The band gap is indirect, from M to Γ. The least direct gap lies at Γ."]}, "run_times": {"relaxation_and_ground_state": ["The learned potential PET-MAD, first guess at the structure, which DFT may not use (5 atoms): 11 s on 4 vCPUs (AMD EPYC).", "r²SCAN single point, 2 runs (5 atoms): 10 s (5×5×5 k-mesh, spin-polarised) and 18 s (500 k-points) on 4 vCPUs (Intel Xeon).", "r²SCAN relaxation (5 atoms, 5×5×5 k-mesh, 5 steps): 21 s on 4 vCPUs (Intel Xeon).", "r²SCAN single point with band energies, 3 runs (5 atoms, 5×5×5 k-mesh): from 5 s (bands at 51 k-points) to 15 s (bands at 12 k-points) on 4 vCPUs (Intel Xeon), summing to 25 s.", "Together these used 5.7 vCPU-minutes."]}}